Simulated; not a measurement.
{"formula": "GaS", "space_group": "P6_3/mmc", "property": "sound speeds, the Debye temperature, and rough estimates of the thermal conductivity", "method": {"name": "Christoffel's equation for sound, starting from the crystal as relaxed in LAK", "program": "VASP 6.6.1", "run_in": "LAK", "by_quantity": ["Debye temperature, longitudinal speed of sound, transverse speed of sound: LAK, from the elastic constants"], "in_general": "The elastic constants, from strained cells in the ground state's own method, give the speeds and the Debye temperature. Cahill's model gives the conductivity of a glass, and Slack's formula a rough one for the crystal, with no scattering calculated and the anharmonicity guessed from Poisson's ratio. In our test on 51 measured crystals, with r²SCAN's elastic constants, Slack's was typically off by a factor of 2.6, either way. The ground state's own program gives the stresses. Our own scripts fit the elastic constants to them, and apply the published formulas.", "caveats": ["LAK has no long-range dispersion forces, so any speed that rests on contacts between neutral layers, chains or molecules is unsure."]}, "notes": ["LAK has no long-range dispersion forces, so any speed that rests on contacts between neutral layers, chains or molecules is unsure."], "caution": "Some of these results are doubtful; see the notes after them.", "values": {"longitudinal_sound_speed_of_a_polycrystal_in_km/s": 4.4, "shear_sound_speed_of_a_polycrystal_in_km/s": 2.39, "Debye_mean_of_the_sound_speeds_in_km/s": 2.37, "highest_sound_speed_in_any_direction_in_km/s": 5.76, "lowest_sound_speed_in_any_direction_in_km/s": 1.32, "acoustic_impedance_of_a_polycrystal_in_MRayl": 16.2, "Debye_temperature_from_the_elastic_constants_in_K": 249, "least_lattice_thermal_conductivity_at_300_K_by_Cahill's_model_in_W/(m_K)": 0.6, "lattice_thermal_conductivity_at_300_K_by_Slack's_formula_in_W/(m_K)": 1.9}, "structure": {"cell": {"a": 3.658, "c": 15.829}, "sites": [["Ga", "4f", "1/3", "2/3", 0.171], ["S", "4f", "1/3", "2/3", 0.6051]], "relaxed_in": "LAK", "starting_structure": "a measured one from the Crystallography Open Database"}, "notes_on_the_results": {"notes": ["Sound, from the elastic constants by VASP's LAK: in a polycrystal 4.40 km/s lengthwise and 2.39 in shear, from a bulk modulus of 43.5 GPa, a shear modulus of 21.0 GPa and a density of 3.69 g/cm³. Its acoustic impedance is 16.2 MRayl.", "The three waves' speeds in km/s are 5.76, 3.56 and 1.32 along a; 4.19, 1.32 and 1.32 along c. Over all directions they range from 1.32 to 5.76.", "Debye temperature: 249 K, from a mean speed of 2.37 km/s, which is over the single crystal's directions and weights the slowest waves most.", "Cahill's model gives 0.60 W/(m K) at 300 K for the conductivity that its lattice would have as a glass, which is roughly the least that it could have.", "Slack's formula gives 1.9 W/(m K) at 300 K, for 8 atoms in the primitive cell and a Grüneisen parameter of 1.72, which is only guessed from Poisson's ratio, 0.29. No scattering of phonons was calculated.", "The constants are rough, as a strained cell's atoms didn't fully settle."], "on_the_method": {"caveats": ["The constants are rough, as a strained cell's atoms didn't fully settle."]}}, "run_times": {"this_calculation": ["The learned potential PET-OMat, finite-difference Hessian to precondition DFT's relaxation, 5 runs (8 atoms): 8 to 11 s each on 4 vCPUs, summing to 46 s.", "VASP, LAK relaxation in a fixed cell for the elastic constants, 3 runs (8 atoms, 128 k-points): from 4.3 min (1 step) to 16 min (5 steps) on 4 vCPUs (AMD EPYC), summing to 35 min.", "VASP, LAK relaxation in a fixed cell for the elastic constants (8 atoms, 128 k-points, 18 steps): 41 min on 16 vCPUs (AMD EPYC).", "VASP, LAK relaxation in a fixed cell for the elastic constants, unconverged (8 atoms, 128 k-points, 26 steps): 84 min on 16 vCPUs (AMD EPYC).", "VASP, LAK single point for the elastic constants (8 atoms, 128 k-points): 6.6 min on 4 vCPUs (AMD EPYC).", "Together these used 36 vCPU-hours."]}}